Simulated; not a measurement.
{"material": "amorphous Al₁O₁.₂₉N₀.₁₄ on monolayer MoS₂", "family": "amorphous insulators on monolayer channels", "design": {"channel": "MoS2", "host": "Al", "guest": null, "share": 0.1, "nitrogen": 0.1}, "what": "one periodic stack of amorphous Al₁O₁.₂₉N₀.₁₄ and monolayer MoS₂, with two interfaces", "formula": "Al57Mo12H8N9O76S24", "method": "A stack is periodic, with one perfect trigonal prismatic sheet of 12 formula units between the two faces of a film of the insulator. The film was melted and quenched alone by the learned potential PET-MAD, with every mass set to 25 u, and four hydrogens on each face, which extra anions balance (two H₂O in an oxide). Restraints kept it within 21 Å, the anions apart, and each hydrogen on an anion near its face. That potential, with D3's dispersion, laid the sheet on the film and set the stack's height. Then r²SCAN+rVV10 relaxed its atoms for up to about eight steps at Γ, and r²SCAN at one other k-point lined up the sheet and the film's middle by the potentials at their atoms. The insulator's edges are medians over 6 cells of the glass alone, which PET-MAD quenched and r²SCAN relaxed. They are from PBE0 with 1/ε∞ of exact exchange, in one snapshot of PET-MAD's zero-point and 300 K vibrations. The sheet is cut from the 2H crystal, as r²SCAN+rVV10 relaxes that. Its edges are the free sheet's in HSE06, each moved as spin–orbit coupling moves r²SCAN's. The code is our DFT code, but for the crystal, the spin–orbit shifts and the glass's ε∞, which are VASP's.", "check_against_measurements": {"summary": "This method failed its check, against 20 barriers for holes by photoemission on MoS₂ and WS₂ of one or more layers. A change of insulator was 1.31 eV off (root mean square), where 0.5 was allowed and predicting no change gives 1.28. The values were 1.0 eV off, and the worst, one each of TiO₂ and ZnO, 2.5 eV. Three changes of channel on silica were 0.95 eV off, against 0.57. Six conduction edges by internal photoemission were from 0.4 eV too low to 1.4 eV too high. These figures are from before hydrogen was tethered to the anions in the melt. The channel's gap, which the barrier for electrons subtracts, is unchecked, as are the density, the permittivity and the bonds.", "properties": {}}, "caveats": ["The barriers rest on the dipoles of the film's faces, which the potential and the assumed amount of hydrogen set, and the standard errors leave that out. The potential feels no long-range field, and nothing keeps a film unpolarised. So a stack's barriers are for the film's middle, between faces whose own can differ by 2 eV. An insulator that is grown on a sheet may meet it quite differently, and its screening of the sheet's gap isn't included.", "A stack has a gap if r²SCAN gives it over 0.3 eV at its one k-point. The others are averaged in, and the mean is unsound if they are the majority.", "By our own rule, a cell is partly crystallised if its cations' strongest Bragg peak is over half a perfect crystal's. Glassy ones have 0.15 to 0.4 of it, and some lie between.", "The hybrid's gaps of these glasses can miss those of real films by about 2 eV either way. Silica's is 9.9 eV against a measured 8.9 (Afanas'ev and Stesmans, 2000).", "The quick quench leaves defects in some films, such as molecules of water, or silicon with under four anions."], "against_photoemission": "This very pair wasn't compared. In the check's Al₂O₃ on monolayer MoS₂, the insulator's conduction edge over the channel's valence edge is 0.31 eV above one group's measured value, and the barrier for holes is 0.61 eV below one group's measured value. In the check's Al₂O₃ on multilayer MoS₂, the barrier for holes is within 0.1 eV of the median of 2 series of measurements (whose values span 0.0 eV). Nitrogen moves the valence edge, and this design may miss by another amount.", "this_stack": {"electron_barrier_ev": 2.656, "hole_barrier_ev": 1.736, "r2scan_gap_at_one_k_point_ev": 1.09}, "mean_of_all_stacks": {"electron_barrier_ev": 2.194, "hole_barrier_ev": 2.197, "percent_with_a_gap": 100.0}, "partly_crystallised": false, "strongest_bragg_peak_of_the_cations": 0.241, "closest_pair_across_without_hydrogen": {"atoms": "S–O", "angstrom": 3.12}, "hydrogens_on_no_anion": 0, "oxygens_with_two_or_more_hydrogens": 0, "quench_ps": 13.8, "structure_from_learned_potential": {"lattice_angstrom": [[11.0, 0.0, 0.0], [-5.5, 9.526, 0.0], [0.0, 0.0, 26.737]], "sites_fractional": [["Mo", 0.1779, 0.6716, 0.0493], ["S", 0.8433, 0.3389, 0.9909], ["S", 0.844, 0.3371, 0.1071], ["Mo", 0.3445, 0.0047, 0.0496], ["S", 0.0085, 0.6706, 0.9921], ["S", 0.0106, 0.6712, 0.108], ["Mo", 0.1776, 0.1718, 0.0487], ["S", 0.8442, 0.8375, 0.9908], ["S", 0.8428, 0.839, 0.1073], ["Mo", 0.3435, 0.5055, 0.0486], ["S", 0.0108, 0.1723, 0.9903], ["S", 0.0117, 0.173, 0.1057], ["Mo", 0.5117, 0.8396, 0.0482], ["S", 0.1777, 0.5062, 0.9904], ["S", 0.1773, 0.5048, 0.107], ["Mo", 0.5117, 0.3387, 0.0492], ["S", 0.1765, 0.002, 0.9919], ["S", 0.1774, 0.006, 0.1076], ["Mo", 0.6779, 0.6712, 0.0489], ["S", 0.3458, 0.34, 0.9912], ["S", 0.344, 0.3392, 0.1071], ["Mo", 0.8431, 0.0048, 0.0484], ["S", 0.5116, 0.6716, 0.9905], ["S", 0.5105, 0.6723, 0.1057], ["Mo", 0.6773, 0.1707, 0.0489], ["S", 0.3441, 0.8393, 0.991], ["S", 0.3456, 0.8388, 0.1072], ["Mo", 0.8427, 0.5038, 0.0498], ["S", 0.51, 0.1709, 0.9911], ["S", 0.5115, 0.1719, 0.1075], ["Mo", 0.0094, 0.8376, 0.05], ["S", 0.6781, 0.5051, 0.9911], ["S", 0.6771, 0.5051, 0.1077], ["Mo", 0.011, 0.3393, 0.0484], ["S", 0.6777, 0.0057, 0.9901], ["S", 0.6769, 0.0045, 0.1066], ["Al", 0.779, 0.0362, 0.269], ["N", 0.1118, 0.6021, 0.6129], ["O", 0.4787, 0.6768, 0.2208], ["Al", 0.7143, 0.2731, 0.658], ["Al", 0.636, 0.5855, 0.3612], ["O", 0.9626, 0.9635, 0.688], ["O", 0.0827, 0.78, 0.6589], ["N", 0.718, 0.4907, 0.3346], ["O", 0.0001, 0.1768, 0.4915], ["Al", 0.9361, 0.4752, 0.8236], ["O", 0.6077, 0.9097, 0.3801], ["O", 0.0974, 0.2363, 0.6686], ["O", 0.4998, 0.0006, 0.4574], ["Al", 0.1203, 0.1203, 0.4745], ["O", 0.3023, 0.9225, 0.5901], ["Al", 0.8798, 0.0668, 0.4455], ["Al", 0.8486, 0.971, 0.7326], ["O", 0.0366, 0.2001, 0.8447], ["O", 0.7766, 0.1661, 0.309], ["Al", 0.5059, 0.1214, 0.4134], ["Al", 0.3226, 0.0846, 0.3152], ["Al", 0.7672, 0.8056, 0.5941], ["O", 0.5634, 0.4438, 0.5897], ["O", 0.4711, 0.2139, 0.2875], ["Al", 0.1137, 0.9417, 0.6796], ["N", 0.441, 0.4195, 0.4968], ["O", 0.892, 0.982, 0.5894], ["O", 0.0143, 0.5244, 0.5158], ["O", 0.657, 0.5139, 0.2326], ["O", 0.0421, 0.3538, 0.5762], ["O", 0.257, 0.9994, 0.7175], ["Al", 0.3617, 0.5397, 0.4975], ["Al", 0.1664, 0.5437, 0.5552], ["O", 0.6118, 0.4366, 0.789], ["O", 0.0576, 0.6187, 0.2957], ["O", 0.858, 0.9449, 0.305], ["Al", 0.3725, 0.2862, 0.8647], ["O", 0.6224, 0.3492, 0.6846], ["O", 0.3077, 0.1366, 0.8235], ["N", 0.8765, 0.1, 0.2131], ["O", 0.1478, 0.0343, 0.6196], ["Al", 0.1398, 0.7745, 0.258], ["O", 0.7381, 0.7581, 0.3898], ["Al", 0.9763, 0.4151, 0.6236], ["N", 0.8521, 0.5647, 0.8631], ["O", 0.4822, 0.6253, 0.7659], ["N", 0.4547, 0.4859, 0.3834], ["O", 0.4485, 0.2241, 0.4431], ["Al", 0.0182, 0.0826, 0.6327], ["Al", 0.1277, 0.5187, 0.3256], ["O", 0.606, 0.6749, 0.3076], ["Al", 0.969, 0.6612, 0.611], ["O", 0.822, 0.2685, 0.8523], ["Al", 0.6091, 0.532, 0.5333], ["O", 0.6764, 0.1888, 0.3893], ["O", 0.8912, 0.4042, 0.7654], ["Al", 0.9107, 0.8048, 0.4097], ["O", 0.1807, 0.4512, 0.4942], ["Al", 0.1555, 0.3757, 0.8256], ["O", 0.9629, 0.4481, 0.3614], ["O", 0.8143, 0.6805, 0.6201], ["O", 0.3557, 0.6214, 0.5574], ["Al", 0.6844, 0.8402, 0.3365], ["Al", 0.66, 0.5021, 0.8483], ["N", 0.8104, 0.4241, 0.6105], ["O", 0.9784, 0.9765, 0.4386], ["Al", 0.6755, 0.5037, 0.6401], ["Al", 0.4871, 0.0385, 0.5869], ["O", 0.1491, 0.0951, 0.3347], ["O", 0.6404, 0.6588, 0.8529], ["O", 0.3973, 0.8216, 0.6637], ["O", 0.9761, 0.7854, 0.2471], ["Al", 0.5747, 0.9049, 0.6576], ["O", 0.5383, 0.3723, 0.8876], ["O", 0.9477, 0.7037, 0.4469], ["O", 0.2144, 0.2366, 0.4247], ["O", 0.3304, 0.4184, 0.8413], ["O", 0.128, 0.3705, 0.7584], ["Al", 0.3584, 0.4861, 0.3286], ["O", 0.3737, 0.6939, 0.8511], ["Al", 0.0165, 0.916, 0.3044], ["O", 0.6754, 0.8858, 0.7052], ["O", 0.885, 0.2958, 0.6747], ["Al", 0.785, 0.8274, 0.8351], ["O", 0.4229, 0.0325, 0.3572], ["O", 0.1659, 0.3755, 0.3371], ["Al", 0.1103, 0.082, 0.836], ["Al", 0.7297, 0.3543, 0.5476], ["Al", 0.6381, 0.0871, 0.5055], ["N", 0.547, 0.1901, 0.5425], ["Al", 0.1663, 0.9504, 0.5662], ["Al", 0.5819, 0.3918, 0.2838], ["O", 0.4243, 0.4321, 0.2789], ["O", 0.0257, 0.7715, 0.5524], ["O", 0.3158, 0.6238, 0.312], ["Al", 0.5554, 0.585, 0.2489], ["Al", 0.908, 0.5833, 0.3371], ["Al", 0.2891, 0.1272, 0.7588], ["O", 0.9809, 0.8898, 0.8462], ["Al", 0.6283, 0.7124, 0.7306], ["O", 0.0796, 0.6752, 0.8075], ["O", 0.2082, 0.1627, 0.8964], ["O", 0.6123, 0.809, 0.6132], ["O", 0.1648, 0.7766, 0.8885], ["O", 0.1189, 0.1161, 0.7671], ["O", 0.6208, 0.5743, 0.6935], ["Al", 0.5296, 0.7707, 0.5511], ["O", 0.1908, 0.9365, 0.286], ["Al", 0.4605, 0.61, 0.8293], ["Al", 0.1851, 0.2703, 0.7245], ["O", 0.3602, 0.2979, 0.7299], ["Al", 0.2393, 0.7749, 0.6385], ["N", 0.5884, 0.9138, 0.2866], ["Al", 0.4026, 0.3578, 0.43], ["O", 0.6629, 0.7132, 0.539], ["Al", 0.846, 0.2636, 0.3642], ["Al", 0.9945, 0.3323, 0.5116], ["O", 0.7885, 0.8143, 0.769], ["Al", 0.9468, 0.3045, 0.7363], ["O", 0.864, 0.1264, 0.7612], ["O", 0.7564, 0.5104, 0.5155], ["Al", 0.4221, 0.2334, 0.5115], ["Al", 0.0122, 0.7456, 0.8511], ["O", 0.6079, 0.0881, 0.6404], ["O", 0.7183, 0.9928, 0.4729], ["O", 0.5505, 0.9454, 0.5502], ["O", 0.475, 0.7197, 0.4768], ["Al", 0.1123, 0.2129, 0.3685], ["O", 0.9702, 0.7767, 0.3505], ["O", 0.2289, 0.0904, 0.5172], ["O", 0.9384, 0.1778, 0.391], ["Al", 0.5482, 0.4152, 0.7301], ["Al", 0.8557, 0.1337, 0.8303], ["Al", 0.5928, 0.0383, 0.3362], ["Al", 0.4186, 0.7671, 0.2648], ["Al", 0.9425, 0.6318, 0.503], ["O", 0.8007, 0.2565, 0.5123], ["Al", 0.2101, 0.6696, 0.847], ["O", 0.0939, 0.4819, 0.8507], ["O", 0.2872, 0.7806, 0.2348], ["O", 0.7666, 0.9665, 0.8518], ["Al", 0.5559, 0.8748, 0.4426], ["H", 0.8836, 0.7075, 0.2386], ["H", 0.4597, 0.674, 0.1853], ["H", 0.9107, 0.046, 0.1929], ["H", 0.8767, 0.1753, 0.1917], ["H", 0.7272, 0.2408, 0.8618], ["H", 0.2062, 0.82, 0.9201], ["H", 0.8491, 0.5396, 0.9002], ["H", 0.1615, 0.1899, 0.9207]]}, "structure_after_r2scan": {"lattice_angstrom": [[11.0, 0.0, 0.0], [-5.5, 9.526, 0.0], [0.0, 0.0, 26.737]], "sites_fractional": [["Mo", 0.2036, 0.6563, 0.0519], ["S", 0.8698, 0.3232, 0.9937], ["S", 0.8694, 0.3219, 0.1104], ["Mo", 0.3702, 0.9894, 0.0519], ["S", 0.0348, 0.6549, 0.9944], ["S", 0.037, 0.6565, 0.1108], ["Mo", 0.204, 0.1563, 0.0516], ["S", 0.8706, 0.8227, 0.993], ["S", 0.869, 0.8228, 0.1102], ["Mo", 0.3698, 0.4892, 0.0513], ["S", 0.0361, 0.1571, 0.9937], ["S", 0.0371, 0.1556, 0.1094], ["Mo", 0.5368, 0.823, 0.0506], ["S", 0.2029, 0.4897, 0.9931], ["S", 0.2045, 0.4903, 0.1103], ["Mo", 0.5374, 0.3234, 0.0517], ["S", 0.2031, 0.9885, 0.9937], ["S", 0.2039, 0.9899, 0.1104], ["Mo", 0.704, 0.6555, 0.0513], ["S", 0.371, 0.3233, 0.9936], ["S", 0.3704, 0.3233, 0.1102], ["Mo", 0.8687, 0.9888, 0.0514], ["S", 0.5369, 0.6552, 0.9925], ["S", 0.5375, 0.656, 0.1087], ["Mo", 0.703, 0.1553, 0.0518], ["S", 0.3691, 0.8228, 0.9929], ["S", 0.3714, 0.8229, 0.1099], ["Mo", 0.8691, 0.489, 0.0525], ["S", 0.5367, 0.1562, 0.9933], ["S", 0.5368, 0.1562, 0.1103], ["Mo", 0.0364, 0.8229, 0.0523], ["S", 0.7042, 0.4889, 0.9932], ["S", 0.7029, 0.4896, 0.1105], ["Mo", 0.0369, 0.3237, 0.052], ["S", 0.7034, 0.9901, 0.9926], ["S", 0.7019, 0.9876, 0.1098], ["Al", 0.774, 0.0443, 0.2685], ["N", 0.1028, 0.6044, 0.612], ["O", 0.4629, 0.679, 0.2196], ["Al", 0.7064, 0.2742, 0.6572], ["Al", 0.6277, 0.5885, 0.359], ["O", 0.9589, 0.9672, 0.6882], ["O", 0.0774, 0.7851, 0.6579], ["N", 0.7091, 0.495, 0.331], ["O", 0.9924, 0.1781, 0.4906], ["Al", 0.9343, 0.4778, 0.824], ["O", 0.597, 0.9106, 0.3782], ["O", 0.0888, 0.2384, 0.6695], ["O", 0.4904, 0.0012, 0.4561], ["Al", 0.113, 0.1228, 0.4731], ["O", 0.295, 0.9252, 0.5893], ["Al", 0.8721, 0.0689, 0.4446], ["Al", 0.8433, 0.9747, 0.7319], ["O", 0.0347, 0.2035, 0.8449], ["O", 0.7686, 0.1711, 0.3091], ["Al", 0.4982, 0.1241, 0.4126], ["Al", 0.3157, 0.09, 0.3139], ["Al", 0.7586, 0.8067, 0.5935], ["O", 0.5543, 0.4492, 0.5902], ["O", 0.4603, 0.2172, 0.2837], ["Al", 0.1103, 0.947, 0.6786], ["N", 0.4323, 0.4213, 0.4963], ["O", 0.8828, 0.9837, 0.5901], ["O", 0.0041, 0.5263, 0.5152], ["O", 0.6407, 0.5156, 0.2287], ["O", 0.0333, 0.356, 0.5754], ["O", 0.2546, 0.0056, 0.7163], ["Al", 0.3533, 0.5421, 0.4969], ["Al", 0.1572, 0.5459, 0.5542], ["O", 0.6049, 0.4375, 0.7892], ["O", 0.0486, 0.6223, 0.2944], ["O", 0.8516, 0.9503, 0.3033], ["Al", 0.3717, 0.2895, 0.8643], ["O", 0.6166, 0.3511, 0.6848], ["O", 0.3073, 0.1411, 0.8229], ["N", 0.8748, 0.1165, 0.2131], ["O", 0.1411, 0.0384, 0.6186], ["Al", 0.1318, 0.7789, 0.2574], ["O", 0.7302, 0.7619, 0.3874], ["Al", 0.9677, 0.4178, 0.6227], ["N", 0.8503, 0.5691, 0.8627], ["O", 0.4794, 0.6299, 0.7659], ["N", 0.4476, 0.4898, 0.3822], ["O", 0.4409, 0.2273, 0.4421], ["Al", 0.0109, 0.0858, 0.6326], ["Al", 0.1189, 0.5234, 0.3248], ["O", 0.5962, 0.6791, 0.3055], ["Al", 0.964, 0.6663, 0.6099], ["O", 0.821, 0.2727, 0.8525], ["Al", 0.5998, 0.5338, 0.5333], ["O", 0.6697, 0.1916, 0.39], ["O", 0.89, 0.4081, 0.7658], ["Al", 0.9017, 0.8067, 0.4083], ["O", 0.1722, 0.454, 0.4935], ["Al", 0.153, 0.3792, 0.8258], ["O", 0.9542, 0.4527, 0.3604], ["O", 0.8082, 0.6828, 0.6189], ["O", 0.3472, 0.624, 0.5566], ["Al", 0.6765, 0.8444, 0.3343], ["Al", 0.6569, 0.5052, 0.8481], ["N", 0.7997, 0.4231, 0.6097], ["O", 0.9709, 0.9785, 0.4372], ["Al", 0.6707, 0.5054, 0.6393], ["Al", 0.4795, 0.0413, 0.5857], ["O", 0.1423, 0.1006, 0.3333], ["O", 0.6376, 0.6619, 0.8525], ["O", 0.3894, 0.8229, 0.6637], ["O", 0.9711, 0.7932, 0.2455], ["Al", 0.5668, 0.9062, 0.6569], ["O", 0.5368, 0.377, 0.8883], ["O", 0.9348, 0.7018, 0.4451], ["O", 0.2066, 0.2399, 0.4236], ["O", 0.328, 0.4219, 0.8417], ["O", 0.1242, 0.3737, 0.759], ["Al", 0.3496, 0.4915, 0.3282], ["O", 0.3719, 0.6981, 0.8511], ["Al", 0.0102, 0.9213, 0.3037], ["O", 0.6705, 0.8899, 0.7044], ["O", 0.8772, 0.2989, 0.6746], ["Al", 0.7814, 0.8307, 0.8345], ["O", 0.4178, 0.039, 0.3554], ["O", 0.1575, 0.381, 0.3367], ["Al", 0.1092, 0.0865, 0.8357], ["Al", 0.7232, 0.3558, 0.5462], ["Al", 0.6296, 0.0889, 0.5041], ["N", 0.5398, 0.1923, 0.5411], ["Al", 0.1592, 0.9534, 0.5653], ["Al", 0.5724, 0.3953, 0.2811], ["O", 0.4125, 0.4357, 0.278], ["O", 0.0187, 0.7753, 0.5508], ["O", 0.3066, 0.6297, 0.3116], ["Al", 0.5416, 0.5877, 0.2473], ["Al", 0.8982, 0.5858, 0.3356], ["Al", 0.2877, 0.1322, 0.7582], ["O", 0.9785, 0.8933, 0.8453], ["Al", 0.6242, 0.7165, 0.7299], ["O", 0.0785, 0.6783, 0.8074], ["O", 0.2074, 0.1643, 0.8964], ["O", 0.6033, 0.8094, 0.6126], ["O", 0.1626, 0.7821, 0.8882], ["O", 0.118, 0.1211, 0.7673], ["O", 0.6192, 0.5788, 0.6935], ["Al", 0.5215, 0.7731, 0.5502], ["O", 0.1843, 0.9395, 0.2861], ["Al", 0.4579, 0.6134, 0.8292], ["Al", 0.1808, 0.2741, 0.7245], ["O", 0.3565, 0.3033, 0.7296], ["Al", 0.232, 0.7766, 0.6378], ["N", 0.5834, 0.9201, 0.2843], ["Al", 0.395, 0.3615, 0.4291], ["O", 0.6549, 0.7157, 0.5382], ["Al", 0.8382, 0.2679, 0.3643], ["Al", 0.9863, 0.3331, 0.5108], ["O", 0.7836, 0.8186, 0.7686], ["Al", 0.9432, 0.3079, 0.7356], ["O", 0.8609, 0.1299, 0.7614], ["O", 0.7469, 0.5118, 0.515], ["Al", 0.4147, 0.2364, 0.5104], ["Al", 0.0106, 0.7499, 0.8501], ["O", 0.5998, 0.0895, 0.6396], ["O", 0.7096, 0.994, 0.4712], ["O", 0.5431, 0.948, 0.5493], ["O", 0.4666, 0.722, 0.4758], ["Al", 0.1049, 0.2177, 0.3676], ["O", 0.9622, 0.7799, 0.3491], ["O", 0.221, 0.092, 0.5159], ["O", 0.9307, 0.1811, 0.3903], ["Al", 0.5446, 0.4197, 0.7297], ["Al", 0.8537, 0.1371, 0.8303], ["Al", 0.5867, 0.0426, 0.3351], ["Al", 0.4105, 0.7737, 0.2644], ["Al", 0.9329, 0.6337, 0.5019], ["O", 0.7927, 0.2575, 0.5109], ["Al", 0.2083, 0.6736, 0.8471], ["O", 0.0922, 0.4858, 0.8516], ["O", 0.2783, 0.7843, 0.2332], ["O", 0.7644, 0.9699, 0.8519], ["Al", 0.5476, 0.8761, 0.441], ["H", 0.8783, 0.7168, 0.2369], ["H", 0.4078, 0.6467, 0.1894], ["H", 0.9517, 0.0983, 0.2017], ["H", 0.8855, 0.2023, 0.1953], ["H", 0.7255, 0.2452, 0.8611], ["H", 0.2038, 0.8311, 0.919], ["H", 0.8461, 0.5454, 0.8999], ["H", 0.1588, 0.1908, 0.9202]]}, "definitions": "The barrier for holes is the channel's valence edge less the insulator's, and that for electrons is the insulator's conduction edge less the channel's. By our own rule, the glass's valence edge passes over one filled level for every 20 anions, which in oxides usually puts it 0.2 to 0.7 eV under the highest, and with nitrogen can put it further. Its conduction edge passes over up to as many empty levels that are spread over fewer than ten atoms.", "run_times": ["r²SCAN and HSE06 on the channel in our DFT code, 2 runs (3 to 12 atoms): 8 to 30 s each on 16 vCPUs (AMD EPYC, Intel Xeon).", "melt, quench and vibrations of the glass with PET-MAD, 6 runs (124 atoms): 1,336 to 3,092 s each on 4 vCPUs (AMD EPYC, Intel Xeon).", "r²SCAN relaxation of the glass in our DFT code, 6 runs (124 atoms): 96 to 401 s each on 16 vCPUs (AMD EPYC, Intel Xeon).", "levels of the glass in our DFT code, once with HSE06 and twice with dielectric-dependent PBE0, 6 runs (124 atoms): 102 to 258 s each on 16 vCPUs (AMD EPYC, Intel Xeon).", "melt and quench of the film with PET-MAD, 16 runs (150 atoms): 2,369 to 3,642 s each on 4 vCPUs (AMD EPYC).", "relaxation of the sheet on the film with PET-MAD and D3, 16 runs (186 atoms): 298 to 950 s each on 4 vCPUs (AMD EPYC, Intel Xeon).", "r²SCAN+rVV10 relaxation of the stack in our DFT code, 16 runs (186 atoms): 62 to 289 s each on 16 vCPUs (AMD EPYC, Intel Xeon)."]}